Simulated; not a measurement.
{"formula": "ScZr2Cu3", "space_group": "P4/mmm", "property": "magnetic moments under pressure", "method": {"name": "r²SCAN, from cells of slightly less and more volume with the shape and atoms relaxed, at 0 K", "program": "dft", "known_error": "In our tests of r²SCAN on three strongly magnetic metals, the net moment's fall with pressure was within 12% of the measured one in two of them, but three times too small in YFe₂, and in 29 crystals whose d ln m/d ln V was 1 or more, another meta-GGA found no magnetic order in half, and typically differed by a factor of two in the rest."}, "notes": ["The remaining notes are on the crystal's structure and ground state.", "r²SCAN can give a metal moments that are too large, or that the real one lacks, and can choose the wrong order."], "caution": "The crystal's structure or ground state is in some doubt; see the notes after the results.", "values": {"log_moment_slope_with_log_volume": 0.21, "hydrostatic_bulk_modulus_GPa": 113}, "structure": {"cell": {"a": 3.254, "c": 9.753}, "sites": [["Sc", "1a", 0, 0, 0], ["Zr", "2g", 0, 0, 0.333], ["Cu", "1d", 0.5, 0.5, 0.5], ["Cu", "2h", 0.5, 0.5, 0.1648]], "relaxed_in": "r²SCAN", "starting_structure": "a calculated one from the Alexandria database"}, "ground_state": {"method": "r²SCAN", "program": "dft", "energy_above_hull_meV_per_atom": 37, "magnetic_order": "antiferromagnetic", "kind_of_order_is_decided_in_this_method": false}, "notes_on_the_results": {"notes": ["With 2% less and more volume (steps of 0.02 in ln V), and the shape and atoms relaxed, in the same magnetic order, the pressure changes by +2.36 and −2.17 GPa, which is a bulk modulus of 113 GPa. Each 1% of volume changes a by 0.34% and c by 0.32%.", "The integral of the spin density's size, which is 0.27 μB per atom, changes by −0.46% when squeezed and by +0.39% when stretched, so d ln m/d ln V is 0.21.", "The remaining notes are on the crystal's structure and ground state.", "The magnetic order is undecided, since the lowest states are too close to rank with confidence."]}, "run_times": {"this_property": ["r²SCAN relaxation in a fixed cell, 5 runs (12 atoms, 484 k-points, spin-polarised): from 19 s (1 step) to 61 s (3 steps) on 16 vCPUs, summing to 2.8 min."]}}